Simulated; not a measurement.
{"what": "Modifying a surface, as before an etch: added O, on Ge(111), with one H on each top Ge atom", "coverage": "3 O atoms in the cell, which is 2.4 per nm², or 1/3 for each (1×1) cell of the unreconstructed face", "series": "The coverage changes, through 1, 2, 3, 9, 18 and 27 in the cell.", "method": "Plane-wave PAW DFT in our DFT code, with a smooth cutoff centred on 570 eV, a Γ-centred 3×3 mesh, a dipole correction, and Gaussian smearing of 0.02 eV, extrapolated to zero. Slabs and gases were relaxed in r²SCAN+rVV10. RPBE, rev-vdW-DF2 and HSE06 are single points on the r²SCAN+rVV10 structures and lattice, and of those only rev-vdW-DF2 has dispersion. The cell keeps the untreated lattice, so a modified layer can be strained. Energies have no zero-point, thermal or spin–orbit terms, and none is a barrier. Each slab's energy had a search for lower electronic states, spin-polarised ones included (a lighter one in HSE06). Each gas is the lowest of a few shapes, in each functional's own lowest spin, which needn't be the measured ground state.", "starting_surface": "Ge₅₄H₁₈, over 124.7 Å². The slab was cut from the bulk crystal, with 3 bilayers and an H-capped back. The lowest bilayer and its H are held.", "search": "Basin hopping with short anneals, on the learned potentials PET-MAD-XS and PET-MAD-S (1.6), which have no spin, tried 5,328 structures, with the added atoms on the surface, in its bonds and beneath it. The surface's own atoms could move, but none was added or lost. A structure didn't count if a molecule had come off, if two like added atoms had bonded, if one lay among the held atoms, or if it stood over 6 Å above the starting top. DFT calculated 16 of them and relaxed 8, with PET-MAD-S choosing the optimiser's steps. The lowest in this cell needn't be the real surface's form, nor one that it can reach.", "known_errors": "This kind's check against measurements passed for structures, and missed for energies and levels. In r²SCAN+rVV10, 25 bond lengths of adatoms on metals, Si and Ge were off by a mean 1.3% (0.03 Å), and the commonest site was right in all 30 layers, though for I on Ni(100) the lowest structure was a rebuilt one, and not the measured overlayer. It overbound H, O, Cl and I on metals by a mean 12% of the bond to the free atom (0.41 eV in 14 cases, against a mark of 8%), and by 28% in the four with a halogen. On those 14, rev-vdW-DF2 erred by 12% and RPBE by 5%. They take the lowest calculated coverage, which can be below the measured one. In r²SCAN+rVV10, eight changes of a work function, ionisation energy or electron affinity were off by a mean 38% (0.51 eV, against a mark of 25%), and 11 of 12 measured signs were right. The largest error was 87% (2.6 eV), for O on diamond, where the search found a rebuilt layer that the real surface needn't have. No binding energy was checked on a semiconductor. Against nine measured enthalpies of reactions among main-group gases, the bare electronic energies were off by a mean 2% (0.16 eV) in r²SCAN+rVV10, 8% in RPBE, 5% in rev-vdW-DF2 and 2% in HSE06. Against four of tungsten's fluorides, which also lack spin–orbit coupling, r²SCAN+rVV10 overbound by a mean 7% (0.9 eV). Removal energies haven't been checked against measurements, and aren't etch rates. They can jump by several eV between coverages, with how well the hole heals. Of about 1,600 whose remaining atoms another calculation also reached, a fifth were over 10% lower with the rest in its lowest known form. RPBE's removal energies can be far below the others'. In one test each on Si, TiN and HfO₂, relaxing the slabs in RPBE at its own volume raised them by 1, 5 and 19% (up to 0.65 eV), which closed under a fifth of that difference. A second search, twice as hard and from another seed, ended over 0.05 eV a cell above or below the first in 3 of 78 plain overlayers, and in 33 of 76 rebuilt layers. Those 33 differed by a median 3% of the mean reaction energy (0.04 eV), and four by over 10%. On the same structures and one k-point, VASP differed from our DFT code by a mean 0.7% in both 173 reaction energies (0.01 eV) and 100 removal energies (0.03 eV).", "lowest_structure_in_r²SCAN+rVV10": "The added atoms lie on the surface, and break none of its back bonds.", "reaction_energies_eV (negative is downhill)": [{"reaction": "1/2 O₂(g) → O(surface)", "mean_from_the_starting_surface": {"r²SCAN+rVV10": -2.57, "RPBE": -2.31, "rev-vdW-DF2": -2.54, "HSE06": -2.5}, "methods_on_its_sign": "they agree", "mean_from_2_to_3_in_the_cell": {"r²SCAN+rVV10": -2.61, "RPBE": -2.35, "rev-vdW-DF2": -2.57, "HSE06": -2.54}}, {"reaction": "O(g) → O(surface)", "mean_from_the_starting_surface": {"r²SCAN+rVV10": -5.41, "RPBE": -5.2, "rev-vdW-DF2": -5.62, "HSE06": -5.21}, "methods_on_its_sign": "they agree"}, {"reaction": "H₂O(g) → O(surface) + H₂(g)", "mean_from_the_starting_surface": {"r²SCAN+rVV10": -0.09, "RPBE": 0.05, "rev-vdW-DF2": -0.11, "HSE06": 0.12}, "methods_on_its_sign": "they disagree, though the two with dispersion agree"}], "taking_off_an_atom": {"about": "The energy to take one atom of the surface into the gas, alone or with ligands from within 5 Å. PET-MAD-S ranked up to 12 unlike atoms that have enough within that reach, mostly with only their own and the nearest others, and DFT relaxed what the easiest of those left behind. That had no further search, so each value is an upper bound on its reaction's energy in this cell. A lone atom was taken from a modified site. Bonds and moves are net changes, since a like atom can drop into the hole. Only these products were tried.", "from_this_surface": [{"leaves_as": "Ge(g)", "its_unpaired_electrons_in_r²SCAN+rVV10": 2, "energy_eV": {"r²SCAN+rVV10": 5.63, "RPBE": 4.7, "rev-vdW-DF2": 5.07, "HSE06": 5.44}, "methods_on_the_sign": "they agree", "bonds_cut": {"Ge–Ge": 3, "Ge–O": 1}, "net_bonds_gained_by_the_rest": {"Ge–O": 2}, "atoms_tried": 1, "largest_move_of_the_rest_Å": 2.49}, {"leaves_as": "GeO(g)", "its_unpaired_electrons_in_r²SCAN+rVV10": 0, "energy_eV": {"r²SCAN+rVV10": 4.3, "RPBE": 2.92, "rev-vdW-DF2": 3.35, "HSE06": 4.3}, "methods_on_the_sign": "they agree", "bonds_cut": {"Ge–Ge": 3, "O–H": 1}, "net_bonds_gained_by_the_rest": {"Ge–H": 1}, "its_ligands": "It had 1 of its 1 ligand already.", "atoms_tried": 4, "largest_move_of_the_rest_Å": 2.47, "doubts": ["Some of these results are doubtful; see the notes after them."], "with_the_rest_in_its_lowest_known_form": {"about": "Another calculation reached a lower structure of the remaining atoms, by taking Ge off the surface with added O (2 in the cell). Getting there from this one may take several hops, which weren't calculated.", "energy_eV": {"r²SCAN+rVV10": 4.12, "RPBE": 3.01, "rev-vdW-DF2": 3.35, "HSE06": 4.04}}, "notes_on_the_results": {"doubts": ["It has little or no gap in r²SCAN+rVV10, and the mesh was chosen for a slab with one."]}}], "from_the_starting_surface": [{"leaves_as": "GeH(g)", "its_unpaired_electrons_in_r²SCAN+rVV10": 1, "energy_eV": {"r²SCAN+rVV10": 5.63, "RPBE": 4.2, "rev-vdW-DF2": 4.74, "HSE06": 5.51}, "methods_on_the_sign": "they agree", "bonds_cut": {"Ge–Ge": 3}, "its_ligands": "It had 1 of its 1 ligand already.", "atoms_tried": 2, "largest_move_of_the_rest_Å": 0.19, "doubts": ["Some of these results are doubtful; see the notes after them."], "notes_on_the_results": {"doubts": ["It has little or no gap in r²SCAN+rVV10, and the mesh was chosen for a slab with one."]}}]}, "the_modified_layer": {"about": "All in r²SCAN+rVV10, as means over each group. For the surface's own atoms, two numbers are the values before and after the modification. Bonds are judged by distance. A back bond joins two of the starting surface's atoms, other than H and terminal groups, and counts as broken once it's 25% longer or another atom has gone into it. ICOHP (more negative for a stronger covalent bond, and not a bond energy) and the bond order ICOBI come from our DFT code's own, still provisional projection, and compare only between bonds of the same elements. Bader's charges are left out where their basins are in doubt. Löwdin's depend on the projection, and show only trends.", "added_atoms": [{"atoms": "3 O, bonded to 1 Ge and 1 H", "height_over_those_Å": 0.68, "Bader_charge_e": -1.2, "Löwdin_charge_e": -0.73, "O–Ge": {"length_Å": 1.805, "ICOHP_eV": -6.93, "ICOBI": 0.8}, "O–H": {"length_Å": 0.964, "ICOHP_eV": -9.13, "ICOBI": 0.81}}], "lowest_and_highest_added_atom_over_the_starting_top_Å": [0.23, 0.23], "mean_distance_to_the_nearest_like_added_atom_Å": {"O": 3.99}, "the_surface's_atoms": [{"atoms": "3 Ge, bonded to 1 O of the added atoms", "rise_Å": -0.02, "Bader_charge_e": [0.31, 0.65], "change_of_Löwdin_charge_e": 0.42, "back_bonds_an_atom": {"before": 3.0, "kept": 3.0}, "kept_back_bonds": {"to": "Ge", "length_Å": [2.438, 2.44], "ICOHP_eV": [-5.29, -5.34], "ICOBI": [0.904, 0.862]}}], "broken_back_bonds_in_the_cell": 0}, "levels_eV": {"about": "The edges are the highest filled and lowest empty levels on the mesh, from the vacuum over the top face. The whole slab's are often states of its untreated back, so the upper half's take only levels with a third or more of their weight above about the starting slab's middle, and can jump by 1 eV or more as a level crosses that share. They are a thin slab's, which may be surface states, and aren't the bulk's ionisation energy or electron affinity.", "edges": {"r²SCAN+rVV10": {"before": {"whole_slab": [-4.54, -3.73], "upper_half": [-4.54, -3.73]}, "after": {"whole_slab": [-4.7, -3.94], "upper_half": [-4.7, -3.94]}}, "HSE06": {"before": {"whole_slab": [-4.7, -3.52], "upper_half": [-4.7, -3.52]}, "after": {"whole_slab": [-4.9, -3.76], "upper_half": [-4.9, -3.76]}}}, "rise_of_the_vacuum_level_over_the_held_atoms'_potential": {"r²SCAN+rVV10": 0.2, "RPBE": 0.17, "rev-vdW-DF2": 0.19, "HSE06": 0.24}}, "other_structures": {"others_that_r²SCAN+rVV10_relaxed_to_within_0.01_to_0.2_eV_a_cell": 4, "some_with_other_sites_or_bonds (which needn't be the next lowest)": [{"r²SCAN+rVV10_energy_above_this_one_eV_a_cell": 0.37, "added_atoms": "3 O bonded to 1 Ge and 1 H. Broken bonds of the surface's own: 9. New ones: 9."}]}, "structure": {"about": "Relaxed in r²SCAN+rVV10, in Cartesian Å, and without its 45 deepest atoms.", "cell": [[12.0, 0.0, 0.0], [-6.0, 10.392, 0.0], [0.0, 0.0, 30.0]], "added": ["O 3.99 6.76 12.61", "O 1.98 3.28 12.60", "O 5.98 10.21 12.60"], "others": ["H 2.26 4.09 13.04", "H 0.28 0.63 13.04", "H 4.30 7.57 13.03", "H 6.01 3.46 12.39", "H -1.99 10.39 12.39", "H -3.99 6.92 12.38", "H 8.00 0.00 12.38", "H -2.00 3.47 12.38", "H 0.00 6.93 12.38", "Ge 6.01 3.46 10.85", "Ge -1.99 10.39 10.85", "Ge -3.99 6.92 10.85", "Ge 8.00 0.00 10.84", "Ge -2.00 3.47 10.84", "Ge 0.00 6.93 10.84", "Ge 4.01 6.91 10.81", "Ge 2.00 3.45 10.81", "Ge 6.01 10.38 10.81", "Ge 6.00 1.15 10.06", "Ge 8.00 4.62 10.06", "Ge -2.00 8.08 10.06", "Ge 10.00 1.16 10.05", "Ge 2.00 8.09 10.05", "Ge 0.00 4.62 10.05", "Ge 4.02 4.60 10.05", "Ge 2.02 1.14 10.05", "Ge 6.02 8.07 10.04"]}, "second_code": {"method": "r²SCAN+rVV10 single points on the same structures, in our DFT code and in VASP (600 eV), in eV. Both use one k-point, so they compare the codes and aren't converged values.", "1/2 O₂(g) → O(surface)": {"our DFT code": -2.58, "VASP": -2.58}, "taking off GeO(g)": {"our DFT code": 4.59, "VASP": 4.64}}, "run_times": ["r²SCAN+rVV10 relaxation of the starting surface in our DFT code, with other functionals' single points (72 atoms): 608 s on 16 vCPUs (AMD EPYC).", "r²SCAN+rVV10 relaxations of a gas in our DFT code, with other functionals' single points, 7 runs (1 to 3 atoms): 29 to 800 s each on 8 vCPUs (AMD EPYC).", "relaxations with the treatment undone, on the learned potential PET-MAD-S (1.6): 22 s on 16 vCPUs (AMD EPYC 9755).", "r²SCAN+rVV10 relaxations of the surfaces that products leave behind, in our DFT code, with other functionals' single points (70 atoms): 3,005 s on 16 vCPUs (AMD EPYC).", "HSE06 single points in our DFT code, from r²SCAN+rVV10's states (70 atoms): 98 s on one H200.", "a look for atoms to remove, on the learned potential PET-MAD-S (1.6): 20 s on 16 vCPUs (Intel Xeon).", "basin hopping on the learned potentials PET-MAD-XS and PET-MAD-S (1.6), 2 runs (75 atoms): 612 to 818 s each on 16 vCPUs (AMD EPYC, Intel Xeon).", "r²SCAN+rVV10 relaxations of a coverage's candidates in our DFT code, with other functionals' single points (75 atoms): 3,728 s on 16 vCPUs (AMD EPYC).", "r²SCAN+rVV10 relaxations of the surfaces that products leave behind, in our DFT code, with other functionals' single points (74 atoms): 4,903 s on 32 vCPUs (Intel Xeon).", "HSE06 single points in our DFT code, from r²SCAN+rVV10's states (73 atoms): 151 s on one H100.", "single point with r²SCAN+rVV10 in our DFT code, 3 runs (72 to 75 atoms): 120 to 297 s each on 16 vCPUs (AMD EPYC 9755, Intel Xeon 6975P-C)."]}